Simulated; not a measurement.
{"formula": "Hg3O2Cl2", "space_group": "P2_1/c", "property": "band gap under pressure", "method": {"name": "r²SCAN, from cells of slightly less and more volume with the shape and atoms relaxed, at 0 K", "program": "dft", "known_error": "In our tests of r²SCAN on nine mostly stiff crystals without moments, the gap's dE/d ln V was on average 1.0 eV from the measured one and its dE/dP 7 meV per GPa, though a soft crystal's error per GPa can be many times that."}, "notes": ["The slopes leave out spin–orbit coupling, which can change them."], "caution": "Some of these results are doubtful; see the notes after them.", "structure": {"cell": {"a": 6.314, "b": 6.947, "c": 6.903, "beta": 113.52}, "sites": [["Hg", "2a", 0, 0, 0], ["Hg", "4e", 0.4188, 0.1388, 0.7643], ["O", "4e", 0.3283, 0.1039, 0.0625], ["Cl", "4e", 0.2161, 0.6234, 0.9523]], "relaxed_in": "r²SCAN", "starting_structure": "a calculated one from the Materials Project"}, "values": {"gap_slope_with_pressure_meV_per_GPa": null, "gap_slope_with_log_volume_eV": null, "least_direct_gap_slope_with_log_volume_eV": 1.35, "hydrostatic_bulk_modulus_GPa": 60.1}, "ground_state": {"method": "r²SCAN", "program": "dft", "energy_above_hull_meV_per_atom": 9, "band_gap_eV": 0.57, "band_gap_with_spin_orbit_eV": 0.52, "magnetic_order": "none"}, "notes_on_the_results": {"notes": ["With 2% less and more volume (steps of 0.02 in ln V), and the shape and atoms relaxed, the pressure changes by +1.29 and −1.12 GPa, which is a bulk modulus of 60.1 GPa. Each 1% of volume changes a by 0.40%, b by 0.29% and c by 0.26%, and the angles too.", "The r²SCAN gap changes by −36 meV when squeezed and by +45 meV when stretched. Those make no single slope. The squeezed side alone gives a dE/d ln V of 1.79 eV and the stretched side 2.25, and neither counts as a result.", "The least direct gap changes by −24 meV when squeezed and by +30 meV when stretched, so its dE/d ln V is 1.35 eV and its dE/dP is −22.5 meV per GPa.", "The remaining notes are on the crystal's structure and ground state.", "Another structure of this formula, a measured one (COD 2106236) in space group P2_1/c too but with its atoms arranged differently, lies 8 meV per atom below the crystal.", "At its size, the gap in r²SCAN is typically 20 to 40% too narrow, by our tests, and can be under half the real one."]}, "run_times": {"this_property": ["r²SCAN relaxation in a fixed cell, 7 runs (14 atoms, 150 k-points): from 17 s (7 steps) to 28 s (5 steps) on 16 vCPUs, summing to 2.7 min.", "r²SCAN single point with band energies, 3 runs (14 atoms, bands at 63 k-points): from 11 s to 13 s (both of those: 90 k-points) on 16 vCPUs (AMD EPYC), summing to 36 s.", "Together these used 53 vCPU-minutes."]}}